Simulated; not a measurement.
{"formula": "AgCdAlTe3", "space_group": "Cm", "property": "second-order optical susceptibility", "method": {"name": "r²SCAN perturbation theory to third order, for the electrons at low frequency with the ions held, on the structure from r²SCAN+rVV10", "program": "The DFT code, with our own scripts for the figures over directions", "known_error": "In our tests on CdTe, ZnGeP₂, GaAs and ZnO, whose gaps in r²SCAN are under 1.5 eV, the largest entries were 1.2, 1.2, 1.35 and 3.2 times those measured with infrared light (ZnO's by Zu et al., arXiv:2304.14532), and a smaller entry was far rougher."}, "notes": ["The response has local fields but no excitons, and keeps r²SCAN's own gap, which is about 1.0 eV on its k-mesh, though a mesh can miss the band edges.", "d is half of χ⁽²⁾, in Voigt's notation with x along a, y along b and z normal to both. Symmetry, and Kleinman's at low frequency, gives the entries that aren't listed, and all change sign in the inverted crystal.", "A powder's d is Kurtz and Perry's root mean square over orientations, which ignores phase matching. The largest d is a size, without its sign.", "The values leave out spin–orbit coupling.", "The remaining notes are on the crystal's structure and ground state.", "r²SCAN+rVV10 puts Cu's and Ag's filled d levels too high, so such a compound's gap is typically 0.6 to 1.1 eV too narrow, and can close."], "structure": {"cell": {"a": 14.828, "b": 4.427, "c": 6.434, "beta": 115.74}, "sites": [["Ag", "2a", 0, 0, 0], ["Cd", "2a", 0.3283, 0, 0.3257], ["Al", "2a", 0.6595, 0, 0.6421], ["Te", "2a", 0.1602, 0, 0.8833], ["Te", "2a", 0.5014, 0, 0.2558], ["Te", "2a", 0.8242, 0, 0.5899]], "relaxed_in": "r²SCAN+rVV10", "starting_structure": "a calculated one, made by putting other elements into a structure from the Materials Project or the Crystallography Open Database and relaxing it with the learned potential PET-OMat"}, "values": {"powder_d_pm_per_V": 49.7, "largest_d_with_pump_and_harmonic_polarised_alike_pm_per_V": 89.7, "light_polarised_for_that_d": "at θ = 24° from z and φ = 0° from x", "d_pm_per_V": {"d11": 80.9, "d33": -57.3, "d13": -42.9, "d12": -24.7, "d32": 17.2, "d31": -17.2}, "refractive_indices_for_light_polarised": {"along b": 2.757, "at θ = 65° from z and φ = 0° from x": 2.775, "along c": 2.794}, "miller_ratio_pm_per_V": 0.165}, "ground_state": {"method": "r²SCAN+rVV10", "program": "dft", "energy_above_hull_meV_per_atom": 20, "magnetic_order": "none"}, "notes_on_the_results": {"notes": ["Miller's ratio is the powder's d over the cube of the mean linear susceptibility. The run bounds its own numerical error at 0.21 pm/V in an entry of d."]}, "run_times": {"this_property": ["r²SCAN DFPT Raman tensors and χ⁽²⁾ with their ground state (6 atoms, 100 k-points, 567-point k-mesh for the density and further k-points of its own for the field's response): 8.7 min on 16 vCPUs (AMD EPYC)."]}}